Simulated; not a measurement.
{"formula": "Yb2O2S", "space_group": "P-3m1", "property": "orbital make-up of the electronic states", "method": {"name": "r²SCAN, with Löwdin's projections of the states", "program": "our DFT code", "known_error": "In our tests on 61 crystals, our DFT code and VASP agreed within 0.05 eV on a centre and 1 point on a share nine times in ten, but another choice of orbitals often changes a share by 10 to 60% of itself, and typically moves a centre by 0.1 eV, or by 0.3 for an early metal's d and 0.7 for a metal's p."}, "notes": ["Our DFT code projects the states on free atoms' orbitals, made orthogonal by Löwdin's method, and our own script averages over energy, so counts and shares are approximate.", "A shell's centre is the mean energy of the middle 80% of its filled states, over all its element's atoms, and its marks are the means around their 10% and 90% points. Its count includes its share of the bonds, so a formally empty shell has one too.", "What a shell has below the lowest energy that is counted, as in the 2s bands of N, O and F, is left out, so its count can be short.", "Energies are from the valence-band top, and states are counted down to −12 eV. A shell may have gaps between its marks, so its centre is a mean and needn't be a level. Weight in a distant band can pull a mark far out, and the centre too.", "The shares of the highest filled and the lowest empty state are means over any states that are degenerate with them. Those within 0.3 eV can differ, since a flatter band nearby can outweigh that state.", "The rest of the states lies in shells that aren't named, such as most elements' outer s, or in no orbital, as between the atoms. Most metals' empty p shells aren't projected on, so their neighbours' counts and shares take in part of that weight.", "The d shell of Yb is wide enough to take in part of the neighbours' states, so its weight in the filled states can be too high.", "These states are calculated without spin–orbit coupling, which would split Yb 4f, and could mix or swap the make-up of the band edges.", "The remaining notes are on the crystal's structure and ground state.", "r²SCAN binds trivalent Yb too weakly, by about 0.6 eV for each Yb atom beyond its usual error, and divalent YbCl₂ by 0.4, in our tests against measurement. It also puts Yb's filled 4f levels too high, which narrows the gap of a compound of divalent Yb or closes it.", "The ground state's two gaps alone don't show whether spin–orbit coupling has inverted the bands.", "Beside the open 4f shell of trivalent Ce, Eu or Yb, the gap in r²SCAN usually opens at the 4f levels, and was 4 to 8 times too narrow in our tests on five oxides.", "r²SCAN can choose the wrong magnetic order, or give one to a crystal that really has none."], "caution": "The crystal's structure or ground state is in some doubt; see the notes after the results.", "values": {"filled_shells": {"Yb 5d": {"electrons_per_atom": 1.5, "centre_eV": -3.62, "lower_mark_eV": -9.4, "upper_mark_eV": -1.4}, "Yb 4f": {"electrons_per_atom": 13.1, "centre_eV": -2.04, "lower_mark_eV": -3.0, "upper_mark_eV": -1.1}, "O 2p": {"electrons_per_atom": 4.9, "centre_eV": -3.0, "lower_mark_eV": -4.3, "upper_mark_eV": -1.2}, "S 3p": {"electrons_per_atom": 4.7, "centre_eV": -1.9, "lower_mark_eV": -3.7, "upper_mark_eV": -0.6}}, "shares_within_0.3_eV_of_the_valence_band_top_percent": {"S 3p": 65, "Yb 4f": 15, "O 2p": 14, "Yb 5d": 5, "the rest": 1}, "shares_within_0.3_eV_of_the_conduction_band_bottom_percent": {"Yb 4f": 88, "O 2p": 6, "S 3p": 4, "Yb 5d": 2, "the rest": 1}, "shares_of_the_highest_filled_state_percent": {"S 3p": 76, "O 2p": 10, "Yb 4f": 10, "Yb 5d": 2, "the rest": 1}, "shares_of_the_lowest_empty_state_percent": {"Yb 4f": 94, "S 3p": 3, "Yb 5d": 1, "the rest": 2}}, "structure": {"cell": {"a": 3.726, "c": 6.475}, "sites": [["Yb", "2d", "1/3", "2/3", 0.2822], ["O", "2d", "1/3", "2/3", 0.6296], ["S", "1a", 0, 0, 0]], "relaxed_in": "r²SCAN", "starting_structure": "a calculated one from the Materials Project"}, "ground_state": {"method": "r²SCAN", "program": "our DFT code", "energy_above_hull_meV_per_atom": 0, "magnetic_order": "antiferromagnetic", "kind_of_order_is_decided_in_this_method": false}, "notes_on_the_results": {"notes": ["The remaining notes are on the crystal's structure and ground state.", "The magnetic order is undecided, since the lowest states are too close to rank with confidence."]}, "run_times": {"this_property": ["Our DFT code, r²SCAN single point with density of states (10 atoms, 363 k-points, 1,445-point k-mesh for the density of states, spin-polarised): 40 s on 16 vCPUs (Intel Xeon)."]}}